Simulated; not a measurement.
{"formula": "Ti2ZnN", "space_group": "P6_3/mmc", "property": "surface energy and work function", "of": {"face": "(0 0 0 1)", "terminations": ["Ti, with N at 1.12 Å beneath it as cut", "Zn, with Ti at 2.20 Å beneath it as cut"]}, "method": {"name": "r²SCAN on a slab", "program": "dft", "known_error": "In our r²SCAN tests, work functions were 0.2 eV too low on average and up to 0.7 (37 faces of 16 crystals), and five elements' mean surface energies within 21% of measurement; compounds' are untested."}, "notes": ["The surface stress is rough: in our test on one face of a metal, it went from 0.8 to 1.9 N/m with the mesh and the thickness.", "The cut breaks 38.4 Ti–Zn (2.80 Å) bonds per nm², for the two new faces together.", "The slab's two sides differ, so its energy and stress are their means, and any pair of numbers is in the order of the terminations.", "The slab is bare and stoichiometric. A learned potential (PET-OMat) chose its cut and starting positions, from which r²SCAN relaxed it, with its middle held. A reconstruction may have been missed, and no other thickness was tried."], "values": {"mean_surface_energy_J_per_m2": 1.97, "work_function_eV": [4.78, 4.47], "mean_tensile_surface_stress_averaged_over_directions_N_per_m": 2.0, "outer_atoms_move_out_from_slab_middle_A": [{"Ti": 0.02}, {"Zn": -0.06}]}, "structure": {"cell": {"a": 3.005, "c": 13.302}, "sites": [["Ti", "4f", "1/3", "2/3", 0.5846], ["Zn", "2c", "1/3", "2/3", 0.25], ["N", "2a", 0, 0, 0]], "relaxed_in": "r²SCAN", "starting_structure": "a calculated one from the Open Quantum Materials Database", "slab": {"atoms": 8, "thickness_A": 13.3, "surface_cell": {"a": 3.0, "b": 3.0, "gamma": 120.0}}}, "ground_state": {"method": "r²SCAN", "program": "dft", "energy_above_hull_meV_per_atom": 39, "magnetic_order": "none"}, "notes_on_the_results": {"notes": ["The remaining notes are on the crystal's structure and ground state.", "The crystal lies 39 meV per atom above another structure of this formula, one from the Materials Project in space group Cmcm."]}, "run_times": {"this_property": ["The learned potential PET-OMat, first guess at the structure, which DFT may not use (8 atoms): 8 s on 4 vCPUs (AMD EPYC).", "The learned potential PET-OMat, screening and relaxations of candidate slabs, 3 runs (at most 112 atoms): from 66 s (1 face) to 2.8 min (13 faces) on 16 vCPUs, summing to 5.6 min.", "r²SCAN relaxation in a fixed cell (8 atoms, 144 k-points, cell with vacuum, 5 steps): 24 s on 4 vCPUs (AMD EPYC).", "r²SCAN relaxation in a fixed cell, 4 runs (cell with vacuum): from 5.6 min (64 atoms, 18 k-points, 8 steps) to 25 min (80 atoms, 18 k-points, 8 steps) on 16 vCPUs, summing to 45 min.", "r²SCAN single point, 4 runs (8 atoms): from 9 s (1,620 k-points) to 76 s (1,872 k-points) on 4 vCPUs (AMD EPYC), summing to 2.4 min.", "r²SCAN single point, 6 runs: from 61 s (16 atoms, 936 k-points) to 11 min (80 atoms, 36 k-points, cell with vacuum) on 16 vCPUs, summing to 30 min.", "Together these used 22 vCPU-hours.", "These runs were for 5 cuts of its faces together."]}}